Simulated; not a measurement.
{"series": "H that leaves one passivated site, to end in a nearby bond (at H132, a dangling bond on Si, backed by three Si (a centre of the Pb family)) in a stack of SiO₂ on Si(001) (model 2), by the charge", "what_changes": "the charge", "about": "These values are gathered from the members' own records, and the series may have further members that aren't given here. A pair of members is compared in the methods that have both. The methods disagree on it if two put it in opposite orders, each by more than any stated margin, and it's otherwise too close to tell if one is within that margin. Signs are counted likewise. A percentage is null where the mean size is within the margin. Agreement between methods doesn't show that they're right.", "quantities": [{"quantity": "the reverse barrier, in eV", "methods_and_checks": [{"for": ["no added charge"], "about": "Plane-wave PAW DFT, with waves that fade out about a cutoff of 510 eV and end at 561, the one k-point (¼, ¼, ¼) and 0.01 eV of Gaussian smearing. A learned potential proposed each route, and r²SCAN and HSE06 each relaxed its ends and its elastic band, unless a member's note says otherwise. The other hybrids are single points on HSE06's path, and the other functionals on r²SCAN's. Each member has its own lowest route, so the partner atoms can differ, as well as what the series changes. A route has a start and an end. Each is this route's own local minimum, with the reactants or the products side by side, and their lowest form can lie well under it. Against 10 measured activation energies of H₂'s reaction with dangling bonds and of the H's loss, with zero-point terms, HSE06 was 0.35 eV off on average (16% of their size). That missed our marks, but beat predicting no change between like cases. The others' mean misses were: HISS 0.36 eV (17%), r²SCAN 0.39 eV (18%). At the Si and Ge of a channel, its barriers counted from H₂ in the gas were on average 0.33 eV too low (21%), and its energies to free an H atom 0.48 eV too high (18%). Some of the measured barriers count from H₂ dissolved in the oxide, which could move that first error by 0.1 eV (6%) either way. Those are all in Si, SiGe, SiC or SiO₂, and no other material's, passivant's or step's energy was checked."}, {"for": ["+1"], "about": "Plane-wave PAW DFT, with waves that fade out about a cutoff of 510 eV and end at 561, the one k-point (¼, ¼, ¼) and 0.01 eV of Gaussian smearing. A learned potential proposed each route, and r²SCAN and HSE06 each relaxed its ends and its elastic band, unless a member's note says otherwise. The other hybrids are single points on HSE06's path, and the other functionals on r²SCAN's. Each member has its own lowest route, so the partner atoms can differ, as well as what the series changes. A route has a start and an end. Each is this route's own local minimum, with the reactants or the products side by side, and their lowest form can lie well under it. Against 10 measured activation energies of H₂'s reaction with dangling bonds and of the H's loss, with zero-point terms, HSE06 was 0.35 eV off on average (16% of their size). That missed our marks, but beat predicting no change between like cases. The others' mean misses were: HISS 0.36 eV (17%), r²SCAN 0.39 eV (18%). At the Si and Ge of a channel, its barriers counted from H₂ in the gas were on average 0.33 eV too low (21%), and its energies to free an H atom 0.48 eV too high (18%). Some of the measured barriers count from H₂ dissolved in the oxide, which could move that first error by 0.1 eV (6%) either way. Those are all in Si, SiGe, SiC or SiO₂, and no other material's, passivant's or step's energy was checked. For SiO₂ on Si(001) (model 2), the HSE06 barrier for holes from Si into amorphous SiO₂, as a mean over its interfaces, is 0.73 eV (16%) under the median of 4 laboratories' measurements. For SiO₂ on Si(001) (model 2), the HSE06 barrier for electrons from the valence edge of Si into amorphous SiO₂, as a mean over its interfaces, is 0.51 eV (12%) under the median of 2 laboratories' measurements. "}], "members": [{"member": "no added charge", "note": "It breaks Si113–Si155 and Si123–H258. It forms Si113–H258 and Si155–H258.", "HSE06": 0.69, "HISS": 0.79, "r²SCAN": 0.67, "RPBE": 0.61}, {"member": "+1", "note": "It breaks Si113–Si155 and Si123–H258. It forms Si113–H258 and Si155–H258.", "HSE06": 0.72, "HISS": 0.85, "r²SCAN": 0.69}], "agreement": {"margin": 0.05, "all methods": {"on_each_member's_sign": {"agree": 2, "disagree": 0}, "on_each_pair's_order": {"agree": 0, "disagree": 0, "too_close_to_tell": 1}}, "HISS against HSE06": {"on_each_member's_sign": {"agree": 2, "disagree": 0}, "on_each_pair's_order": {"agree": 0, "disagree": 0, "too_close_to_tell": 1}, "mean_difference": 0.115, "mean_absolute_difference_as_percent_of_the_mean_size": 16.3, "mean_absolute_difference_in_changes_between_members_as_percent_of_their_mean_size": null}, "r²SCAN against HSE06": {"on_each_member's_sign": {"agree": 2, "disagree": 0}, "on_each_pair's_order": {"agree": 0, "disagree": 0, "too_close_to_tell": 1}, "mean_difference": -0.025, "mean_absolute_difference_as_percent_of_the_mean_size": 3.5, "mean_absolute_difference_in_changes_between_members_as_percent_of_their_mean_size": null}}}, {"quantity": "the top's height over the separated reactants, with the site neutral, any molecule in the gas and any carrier at the band edge of Si, in eV", "methods_and_checks": [{"for": ["no added charge"], "about": "Plane-wave PAW DFT, with waves that fade out about a cutoff of 510 eV and end at 561, the one k-point (¼, ¼, ¼) and 0.01 eV of Gaussian smearing. A learned potential proposed each route, and r²SCAN and HSE06 each relaxed its ends and its elastic band, unless a member's note says otherwise. The other hybrids are single points on HSE06's path, and the other functionals on r²SCAN's. Each member has its own lowest route, so the partner atoms can differ, as well as what the series changes. A route has a start and an end. Each is this route's own local minimum, with the reactants or the products side by side, and their lowest form can lie well under it. Against 10 measured activation energies of H₂'s reaction with dangling bonds and of the H's loss, with zero-point terms, HSE06 was 0.35 eV off on average (16% of their size). That missed our marks, but beat predicting no change between like cases. The others' mean misses were: HISS 0.36 eV (17%), r²SCAN 0.39 eV (18%). At the Si and Ge of a channel, its barriers counted from H₂ in the gas were on average 0.33 eV too low (21%), and its energies to free an H atom 0.48 eV too high (18%). Some of the measured barriers count from H₂ dissolved in the oxide, which could move that first error by 0.1 eV (6%) either way. Those are all in Si, SiGe, SiC or SiO₂, and no other material's, passivant's or step's energy was checked."}, {"for": ["+1"], "about": "Plane-wave PAW DFT, with waves that fade out about a cutoff of 510 eV and end at 561, the one k-point (¼, ¼, ¼) and 0.01 eV of Gaussian smearing. A learned potential proposed each route, and r²SCAN and HSE06 each relaxed its ends and its elastic band, unless a member's note says otherwise. The other hybrids are single points on HSE06's path, and the other functionals on r²SCAN's. Each member has its own lowest route, so the partner atoms can differ, as well as what the series changes. A route has a start and an end. Each is this route's own local minimum, with the reactants or the products side by side, and their lowest form can lie well under it. Against 10 measured activation energies of H₂'s reaction with dangling bonds and of the H's loss, with zero-point terms, HSE06 was 0.35 eV off on average (16% of their size). That missed our marks, but beat predicting no change between like cases. The others' mean misses were: HISS 0.36 eV (17%), r²SCAN 0.39 eV (18%). At the Si and Ge of a channel, its barriers counted from H₂ in the gas were on average 0.33 eV too low (21%), and its energies to free an H atom 0.48 eV too high (18%). Some of the measured barriers count from H₂ dissolved in the oxide, which could move that first error by 0.1 eV (6%) either way. Those are all in Si, SiGe, SiC or SiO₂, and no other material's, passivant's or step's energy was checked. For SiO₂ on Si(001) (model 2), the HSE06 barrier for holes from Si into amorphous SiO₂, as a mean over its interfaces, is 0.73 eV (16%) under the median of 4 laboratories' measurements. For SiO₂ on Si(001) (model 2), the HSE06 barrier for electrons from the valence edge of Si into amorphous SiO₂, as a mean over its interfaces, is 0.51 eV (12%) under the median of 2 laboratories' measurements. "}], "members": [{"member": "no added charge", "note": "It breaks Si113–Si155 and Si123–H258. It forms Si113–H258 and Si155–H258.", "HSE06": 2.67, "HISS": 2.94, "r²SCAN": 2.55, "RPBE": 2.43}, {"member": "+1", "note": "It breaks Si113–Si155 and Si123–H258. It forms Si113–H258 and Si155–H258.", "HSE06": 2.34, "HISS": 2.36, "r²SCAN": 2.43}], "agreement": {"margin": 0.05, "all methods": {"on_each_member's_sign": {"agree": 2, "disagree": 0}, "on_each_pair's_order": {"agree": 1, "disagree": 0}}, "HISS against HSE06": {"on_each_member's_sign": {"agree": 2, "disagree": 0}, "on_each_pair's_order": {"agree": 1, "disagree": 0}, "mean_difference": 0.145, "mean_absolute_difference_as_percent_of_the_mean_size": 5.8, "mean_absolute_difference_in_changes_between_members_as_percent_of_their_mean_size": 75.8}, "r²SCAN against HSE06": {"on_each_member's_sign": {"agree": 2, "disagree": 0}, "on_each_pair's_order": {"agree": 1, "disagree": 0}, "mean_difference": -0.015, "mean_absolute_difference_as_percent_of_the_mean_size": 4.2, "mean_absolute_difference_in_changes_between_members_as_percent_of_their_mean_size": 63.6}}}]}